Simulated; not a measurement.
{"formula": "BaYCoMnO5", "space_group": "Cm", "property": "orbital make-up of the electronic states", "method": {"name": "r²SCAN+U (U = 2.3 eV on Co and 1.7 eV on Mn), with Löwdin's projections of the states", "program": "our DFT code", "known_error": "In our tests on eleven compounds of Cr to Ni, VASP's U, which acts on other orbitals than our DFT code's, gave the d states 1 to 9 points more of the valence edge, in one made the lowest empty state another band's, and moved the d states' centre up by up to 0.4 eV and the anion's p down by up to 0.6 in the five where those were compared, while another choice of orbitals often changes a share by 10 to 60% of itself."}, "notes": ["Our DFT code projects the states on free atoms' orbitals, made orthogonal by Löwdin's method, and our own script averages over energy, so counts and shares are approximate.", "A shell's centre is the mean energy of the middle 80% of its filled states, over all its element's atoms, and its marks are the means around their 10% and 90% points. Its count includes its share of the bonds, so a formally empty shell has one too.", "What a shell has below the lowest energy that is counted, as in the 2s bands of N, O and F, is left out, so its count can be short.", "Energies are from the Fermi level, and states are counted down to −12 eV, or −17 for Ba 5p. A shell may have gaps between its marks, so its centre is a mean and needn't be a level. Weight in a distant band can pull a mark far out, and the centre too.", "The U lowers the filled states of the shell that it acts on and raises the empty ones, so these figures depend on its size.", "Densities of states are of both spins, and are converged to about 5%, except beside narrow peaks and in dips. Those at the Fermi level are averaged over about 0.1 eV, so beside a steep edge they take in its tail.", "The rest of the states lies in shells that aren't named, such as most elements' outer s, or in no orbital, as between the atoms. Most metals' empty p shells aren't projected on, so their neighbours' counts and shares take in part of that weight.", "The empty d shell of Ba is projected on for the shares, and not for the counts.", "The d shells of Ba and Y are wide enough to take in part of the neighbours' states, so their weight in the filled states and at the Fermi level can be too high.", "These states are calculated without spin–orbit coupling, which would split Ba 5p.", "The remaining notes are on the crystal's structure and ground state.", "r²SCAN+U can choose the wrong magnetic order, or give one to a crystal that really has none.", "With a U, an order of the d orbitals can distort a crystal far more than it really does."], "caution": "The crystal's structure or ground state is in some doubt; see the notes after the results.", "structure": {"cell": {"a": 7.813, "b": 7.776, "c": 8.54, "beta": 117.19}, "sites": [["Ba", "2a", 0, 0, 0], ["Ba", "2a", 0.4988, 0, 0.0013], ["Y", "2a", 0.2388, 0, 0.4839], ["Y", "2a", 0.7374, 0, 0.4829], ["Co", "4b", 0.3759, 0.2511, 0.2551], ["Mn", "4b", 0.109, 0.25, 0.7244], ["O", "2a", 0.0855, 0, 0.6777], ["O", "2a", 0.3999, 0, 0.3078], ["O", "2a", 0.5855, 0, 0.6773], ["O", "2a", 0.9006, 0, 0.3085], ["O", "4b", 0.1467, 0.2501, 0.303], ["O", "4b", 0.2387, 0.2501, 0.988], ["O", "4b", 0.3341, 0.25, 0.6748]], "relaxed_in": "r²SCAN+U (U = 2.3 eV on Co and 1.7 eV on Mn)", "starting_structure": "a calculated one from the Materials Project"}, "values": {"filled_shells": {"Ba 5p": {"electrons_per_atom": 5.9, "centre_eV": -12.13, "lower_mark_eV": -12.4, "upper_mark_eV": -11.0}, "Y 4d": {"electrons_per_atom": 1.2, "centre_eV": -4.3, "lower_mark_eV": -6.2, "upper_mark_eV": -2.2}, "Co 3d": {"electrons_per_atom": 7.1, "centre_eV": -3.57, "lower_mark_eV": -6.1, "upper_mark_eV": -0.9}, "Mn 3d": {"electrons_per_atom": 5.0, "centre_eV": -4.07, "lower_mark_eV": -6.1, "upper_mark_eV": -1.4}, "O 2p": {"electrons_per_atom": 5.1, "centre_eV": -3.63, "lower_mark_eV": -5.9, "upper_mark_eV": -1.6}}, "states_at_the_fermi_level_per_eV_per_atom": 0.11, "mean_states_per_eV_per_atom_in_ranges_from_the_fermi_level": {"−1.5 to 0 eV": 0.3, "−0.3 to 0 eV": 0.11, "0 to 0.3 eV": 0.09, "0 to 1.5 eV": 0.06}, "shares_at_the_fermi_level_percent": {"O 2p": 40, "Mn 3d": 37, "Co 3d": 12, "Y 4d": 1, "the rest": 9}, "states_at_the_fermi_level_per_eV_per_atom_of_its_element": {"Ba 5d": 0.003, "Y 4d": 0.009, "Co 3d": 0.12, "Mn 3d": 0.37, "O 2p": 0.08}}, "ground_state": {"method": "r²SCAN+U", "program": "our DFT code", "energy_above_hull_meV_per_atom": 40, "magnetic_order": "ferrimagnetic", "kind_of_order_is_decided_in_this_method": false}, "notes_on_the_results": {"notes": ["Within 1.5 eV of the Fermi level the density of states, per eV and atom and averaged over about 0.1 eV, is highest (0.54) at the lower end of that range. Within 1.5 eV of the Fermi level it is lowest (0.028) at the upper end of that range.", "The remaining notes are on the crystal's structure and ground state.", "The crystal's structure is within 0.1 Å of space group P4mm.", "The crystal's relaxation began in space group Fmm2 with 18 atoms in the primitive cell, and didn't keep that symmetry.", "Another structure of this formula, one from the Materials Project in space group P4/nmm, lies 31 meV per atom below the crystal.", "The electrons with a U may settle in several states, and this is the lowest that a search found in this cell.", "The crystal comes out as a metal with its U, which suits insulators: a U favours moments, and an order of charges or orbitals that would open a gap can be missed."]}, "run_times": {"this_property": ["Our DFT code, r²SCAN+U single point with density of states, 2 runs (18 atoms, 245 k-points, 1,521-point k-mesh for the density of states, spin-polarised): 8.5 to 10 min each on 16 vCPUs (AMD EPYC).", "Of these, the runs added for the analysis of the shells (methods run: r²SCAN+U) used 2.3 vCPU-hours.", "Of these, the runs added for the analysis of the Fermi level (methods run: r²SCAN+U) used 2.7 vCPU-hours.", "A calculation may also rest on runs that weren't added for it."]}}